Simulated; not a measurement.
{"formula": "HfRh4Zn2Sn", "space_group": "P4/mmm", "property": "band gap", "method": {"name": "HSE06, without phonons or spin–orbit coupling", "program": "dft", "known_error": "In our tests HSE06 closed several narrow gaps, of up to 0.3 eV, and an optical one of 0.75 eV. A zero can also be false where the real crystal has a lower symmetry."}, "values": {"band_gap_eV": 0.0, "band_gap_with_spin_orbit_eV": null}, "structure": {"cell": {"a": 4.303, "c": 6.478}, "sites": [["Hf", "1a", 0, 0, 0], ["Rh", "4i", 0, 0.5, 0.2532], ["Zn", "1b", 0, 0, 0.5], ["Zn", "1c", 0.5, 0.5, 0], ["Sn", "1d", 0.5, 0.5, 0.5]], "relaxed_in": "r²SCAN", "starting_structure": "a calculated one from the Open Quantum Materials Database"}, "ground_state": {"method": "r²SCAN", "program": "dft", "energy_above_hull_meV_per_atom": 0, "band_gap_eV": 0.0, "band_gap_with_spin_orbit_eV": 0.0, "magnetic_order": "none"}, "notes_on_the_results": {"notes": ["HSE06 with spin–orbit coupling wasn't run, since so plain a metal would have no gap with it either."]}, "run_times": {"this_property": ["HSE06 single point with band energies (8 atoms, 245 k-points, bands at 6 k-points): 25 s on 16 vCPUs (AMD EPYC)."]}}